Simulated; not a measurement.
{"formula": "LaIn", "space_group": "Cmcm", "property": "optical response and colour of a metal", "method": {"name": "r²SCAN", "program": "dft", "known_error": "In our tests on 21 metals, its reflectance near 633 nm missed the measured one by 4 percentage points in the median, but by 19 to 28 in copper, TiN and AuAl₂, and in an earlier test by 38 in VN."}, "notes": ["The spectrum is that of independent particles, without local fields or spin–orbit coupling. The free electrons' damping isn't calculated, but taken as 0.1 eV. The transitions between bands are smeared by 0.1 eV, and their lifetimes, which would smooth peaks and dips, are left out.", "A reflectance is a flat surface's at normal incidence, and the colour is that of its mirror reflection in daylight. They and ε are means over polarisations. The film is free-standing and has that mean ε, and the sunlight is AM1.5G. The sphere is far smaller than the wavelength, and a value for a range is a mean over photon energy.", "r²SCAN misplaces the f levels of La, so the transitions from or to them are unreliable.", "The lowest plasmon is taken as the first energy at which ε₁ rises through zero with an ε₂ under 2, or under 5 if that zero is sharp. The strongest peak of energy loss can lie far higher. Over 8 eV ε₁ often grazes zero, so the plasmon can be many eV wide, and another zero could have counted. Its energy hasn't been tested against measurement."], "caution": "The crystal's structure or ground state is in some doubt; see the notes after the results.", "structure": {"cell": {"a": 9.621, "b": 8.196, "c": 6.112}, "sites": [["La", "8g", 0.1817, 0.3335, 0.25], ["In", "4a", 0, 0, 0], ["In", "4c", 0, 0.6768, 0.25]], "relaxed_in": "r²SCAN", "starting_structure": "a calculated one from the Alexandria database"}, "values": {"unscreened_plasma_energy_of_free_electrons_eV": 2.41, "least_unscreened_plasma_energy_over_polarisations_eV": 2.17, "polarisation_of_plasmon_and_onset": "along c", "lowest_plasmon_eV": 11.46, "interband_onset_eV": null, "reflectance_percent": {"450 nm": 56, "550 nm": 58, "633 nm": 59, "650 nm": 59}, "permittivity_at_633_nm": {"ε1": -2.9, "ε2": 24}, "interband_ε2": {"0.5 eV": 67, "0.75 eV": 46, "1 eV": 43, "1.25 eV": 33, "1.5 eV": 27, "2 eV": 23, "3 eV": 11, "5 eV": 7.6}, "plasmonic_quality_−ε1/ε2_at_633_nm": 0.12, "colour_CIELAB": {"L*": 81, "a*": 0, "b*": 2, "C*": 2}, "sunlight_absorbed_by_an_opaque_piece_percent": 40, "daylight_through_a_10_nm_film_percent": 21, "width_of_hyperbolic_range_eV": 0.0, "absorption_of_a_small_sphere_in_water_um2_per_um3": {"400 to 700 nm": 17, "700 to 1350 nm": 4.6}, "mean_interband_ε2_from_800_to_2500_nm": 42}, "ground_state": {"method": "r²SCAN", "program": "dft", "energy_above_hull_meV_per_atom": 26, "magnetic_order": "none"}, "notes_on_the_results": {"notes": ["The free electrons' plasma energy is 2.41 eV (2.2 along a, 2.5 along b and 2.5 along c). The plasmon is given for light polarised along c, where the crystal conducts best. That polarisation's ε₁ first rises through zero at 0.31 eV, but with an ε₂ of 112 that is too damped to count as a plasmon. The lowest zero that is sharp, or has little loss, is the plasmon at 11.46 eV.", "For light polarised along c, the ε₂ of the transitions between bands is already over 1 at 0.3 eV, the lowest energy that is looked at, so no onset is given. A clear window, in which it stays under 1 just above the plasmon, is looked for only where the plasmon lies under 5 eV.", "At 633 nm, by axis, ε is 1.1 + 28i along a, −4.5 + 18i along b and −5.2 + 25i along c. Depending on the polarisation, it reflects 58% along a, 57% along b and 61% along c, a contrast of 4 points.", "The absorption of a small sphere of it in water has no strong, clear peak between 0.5 and 5 eV, but rises to 73 μm² per μm³ by 5 eV. The sphere's plasmon needs ε₁ near −3.5 and a small ε₂.", "From 0.95 eV to 2.00 eV, ε₁ is negative for one polarisation and positive for another, and that is the widest of several such stretches. But to count as hyperbolic it has to be larger in size than ε₂ in both, and no such range is 0.05 eV wide. Within that stretch it comes nearest at 1.36 eV, where ε is 8.4 + 30i along a, −11 + 31i along b and −0.40 + 28i along c.", "The remaining notes are on the crystal's structure and ground state.", "The crystal lies 26 meV per atom above another structure of this formula, one from our own calculations in space group I4/mmm.", "Another structure of this formula, one from the Materials Project in space group Pm-3m, lies 7 meV per atom below the crystal."]}, "run_times": {"this_property": ["r²SCAN single point with independent-particle optics (8 atoms, 240 k-points, 120-point k-mesh for the optics, 163 bands, k·p interpolation between the k-points): 2.1 min on 4 vCPUs (Intel Xeon)."]}}